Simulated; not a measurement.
{"formula": "Ag3SbO4", "space_group": "P4_122", "property": "Seebeck coefficient against doping and temperature", "of": {"carriers": "holes"}, "method": {"name": "Boltzmann equation at a constant relaxation time, on r²SCAN's bands with spin–orbit coupling", "program": "The DFT code and BoltzTraP2 26.3.1", "known_error": "In our tests on 18 doped crystals with gaps under 1 eV in r²SCAN, it missed 76 measured coefficients by 24 μV/K in the median, and nine in ten by under 100. Our checks add no k-points between the lines that a note describes, so a value can occasionally be off by several times what they show, above all where many bands cross near an edge, as in a supercell."}, "notes": ["The undoped values hang on the gap, and the coefficient above all on the assumption that electrons and holes have the same relaxation time.", "Each mass is that of one parabolic band with as many holes and the same conductivity or Seebeck coefficient. Those are of the holes alone, and count the undoped crystal's own among them.", "The values without an axis are for grains of all orientations side by side.", "While one sign of carrier conducts, the coefficient depends on how the relaxation time changes with energy, and not on its length. The second set of values has scattering in proportion to the density of states, which in doped crystals missed measurements by more, nearly always falling short, and sometimes had the wrong sign.", "Doping only moves the Fermi level in the static crystal's bands, which is crude at 10²¹ per cm³. Phonon drag and polarons are left out, and whether the crystal can be so doped or so heated isn't calculated.", "The remaining notes are on the crystal's structure and ground state.", "r²SCAN puts Cu's and Ag's filled d levels too high, so such a compound's gap is typically 0.8 to 1.5 eV too narrow, and can close."], "caution": "Some of these results are doubtful; see the notes after them.", "values": {"net_doping_per_cm3": [1e+18, 1e+19, 1e+20, 1e+21], "seebeck_coefficient_microvolt_per_K": {"300 K": [75, 464, 287, 122], "600 K": [-190, -147, 261, 165], "900 K": [-160, -157, -51, 170]}, "seebeck_coefficient_with_scattering_by_density_of_states_microvolt_per_K": {"300 K": [-464, null, 194, 74], "600 K": [-220, -247, -281, 99], "900 K": [-163, -170, -222, -124]}, "seebeck_coefficient_by_axis_microvolt_per_K": {"a": {"300 K": [142, 466, 286, 118], "600 K": [-178, -125, 275, 164], "900 K": [-155, -150, -27, 172]}, "c": {"300 K": [null, 458, 292, 131], "600 K": [-210, -187, 224, 168], "900 K": [-170, -169, -97, 166]}}, "conductivity_over_relaxation_time_1e18_per_ohm_m_s": {"300 K": [0.019, 0.088, 0.84, 7.2], "600 K": [0.78, 0.6, 0.74, 5.8], "900 K": [2.8, 2.6, 1.7, 4.8]}, "conductivity_over_relaxation_time_by_axis_1e18_per_ohm_m_s": {"a": {"300 K": [0.02, 0.099, 0.96, 8.0], "600 K": [0.73, 0.58, 0.81, 6.4], "900 K": [2.6, 2.5, 1.7, 5.3]}, "c": {"300 K": [0.018, 0.065, 0.62, 5.4], "600 K": [0.86, 0.65, 0.6, 4.5], "900 K": [3.0, 2.8, 1.7, 3.8]}}, "undoped_seebeck_coefficient_microvolt_per_K": {"300 K": -322, "600 K": -193, "900 K": -161}, "undoped_seebeck_coefficient_with_scattering_by_density_of_states_microvolt_per_K": {"300 K": -407, "600 K": -217, "900 K": -163}, "undoped_seebeck_coefficient_by_axis_microvolt_per_K": {"a": {"300 K": -294, "600 K": -182, "900 K": -156}, "c": {"300 K": -367, "600 K": -211, "900 K": -170}}, "undoped_conductivity_over_relaxation_time_1e18_per_ohm_m_s": {"300 K": 0.03, "600 K": 0.8, "900 K": 2.8}, "undoped_conductivity_over_relaxation_time_by_axis_1e18_per_ohm_m_s": {"a": {"300 K": 0.028, "600 K": 0.76, "900 K": 2.7}, "c": {"300 K": 0.035, "600 K": 0.9, "900 K": 3.0}}, "undoped_carriers_of_each_sign_per_cm3": {"300 K": 3.9e+17, "600 K": 1.1e+19, "900 K": 4e+19}, "fermi_level_below_the_valence_band_top_eV": {"300 K": [-0.13, -0.07, -0.01, 0.07], "600 K": [-0.21, -0.19, -0.09, 0.04], "900 K": [-0.27, -0.26, -0.18, 0.0]}, "conductivity_mass_in_electron_masses": {"300 K": [3.2, 3.3, 3.3, 3.9], "600 K": [4.4, 4.4, 4.4, 4.9], "900 K": [5.5, 5.5, 5.6, 6.1]}, "seebeck_mass_in_electron_masses": {"300 K": [4.1, 4.2, 4.3, 4.6], "600 K": [3.9, 3.8, 3.8, 3.6], "900 K": [3.2, 3.2, 3.1, 2.9]}, "highest_power_factor_over_relaxation_time_1e10_W_per_m_K2_s": {"300 K": 11, "600 K": 16, "900 K": 14}, "doping_at_that_power_factor_per_cm3": {"300 K": 7e+20, "600 K": 8e+20, "900 K": 1e+21}, "seebeck_coefficient_at_that_power_factor_microvolt_per_K": {"300 K": 150, "600 K": 181, "900 K": 170}, "gap_of_these_bands_eV": 0.23}, "structure": {"cell": {"a": 7.15, "c": 8.735}, "sites": [["Ag", "4a", 0, 0.1804, 0], ["Ag", "4a", 0, 0.7374, 0], ["Ag", "4b", 0.5, 0.7992, 0], ["Sb", "4b", 0.5, 0.2791, 0], ["O", "8d", 0.0866, 0.3047, 0.7337], ["O", "8d", 0.3042, 0.4842, 0.9799]], "relaxed_in": "r²SCAN", "starting_structure": "a calculated one from the Materials Project"}, "ground_state": {"method": "r²SCAN", "program": "dft", "energy_above_hull_meV_per_atom": 6, "magnetic_order": "none"}, "notes_on_the_results": {"notes": ["The undoped crystal's own electrons and holes change the coefficient by 10 μV/K or more up to 10¹⁹ per cm³ at 300 K, up to 10²⁰ at 600 K and up to 10²¹ at 900 K, and the second set's often at heavier doping and lower temperature too. Those values, of which some even have their sign reversed, hang on the gap, and on giving electrons and holes the same relaxation time. r²SCAN usually makes a gap too narrow. HSE06 gives these bands a gap of 1.04 eV.", "The bands have a gap of 0.23 eV, against a gap of 0.25 eV without spin–orbit coupling.", "Within 0.3 eV of their top, the valence bands have maxima at A (one valley), at A (one valley, 0.03 eV lower) and at M (one valley, 0.22 eV lower). Valleys with a barrier of under 15 meV between them count as one. Where two bands cross, the interpolation can make the crossing look like a valley.", "The sums count the calculated bands' states within 1.2 eV of the band edges, with BoltzTraP2's limit on the Fermi function's argument (fd._FD_XMAX) set to 60. For the second set, our script finds the mean squared velocity at each energy in bins of 0.005 meV, on up to eight randomly shifted k-meshes.", "BoltzTraP2 interpolated the bands from 220 k-points that symmetry leaves distinct, and misses further points near the edges by about 3 meV. The crystal's lattice planes lie up to 8.7 Å apart, so each k-point near a band edge was put on a line of 12 across the zone, at right angles to those planes. As a check, the sums were repeated with lines of half as many, and with a Fourier series that is smoother from one line to the next, and on a coarser mesh of the interpolated bands, each time with other random shifts. That changes the given tables of Seebeck coefficients and conductivities by 5% or less, with a coefficient's size taken as at least 86 μV/K and at most 500. Any that it changes by over 5%, or doesn't give, is null, as is an axis's coefficient wherever its conductivity is. So is any mass or power factor that rests on one, or itself changes by over 10%, or whose best doping isn't settled.", "The highest power factor is sought among the dopings of 10¹⁷ to 10²¹ per cm³ that give the coefficient the carriers' own sign, and leave the Fermi level within 0.5 eV of the gap. At 900 K it is still rising at one of those limits."]}, "run_times": {"this_property": ["r²SCAN+SOC single point with band energies, 3 runs (32 atoms, 48 k-points): from 65 s (bands at 16 k-points) to 2.8 min (bands at 88 k-points) on 16 vCPUs (AMD EPYC), summing to 5.2 min.", "r²SCAN+SOC single point with band energies, 2 runs (32 atoms, 48 k-points, bands at 72 k-points): 4.4 to 4.7 min each on 16 vCPUs (Intel Xeon).", "BoltzTraP2, band interpolation and Boltzmann transport, 4 runs (32 atoms, 34 bands): from 11 s (142 irreducible k-points) to 43 s (220 irreducible k-points) on 4 vCPUs (AMD EPYC), summing to 83 s.", "BoltzTraP2, band interpolation and search for valleys (32 atoms, 34 bands, 82 irreducible k-points): 2 s on 4 vCPUs (AMD EPYC).", "Together these used 3.9 vCPU-hours."]}}